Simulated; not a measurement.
{"formula": "Sr3AuIn3", "space_group": "C2/m", "property": "electric field gradients and quadrupole couplings", "method": {"name": "r²SCAN", "program": "dft", "known_error": "These runs use's own PAW data, which differ from the ground state's."}, "notes": ["The gradients are for atoms at rest. Vzz is the tensor's principal value of largest size. A coupling is the size of eQVzz/h, for the isotope's tabulated quadrupole moment Q (Stone, IAEA, INDC(NDS)-0833, 2021). A site's number counts its element's sites in the structure's order.", "Spin–orbit coupling is left out, which can move the gradients at and beside Au and In. In our tests it moved some heavy elements' by next to nothing, and Bi's in Bi₂Se₃ by over half."], "structure": {"cell": {"a": 12.518, "b": 4.322, "c": 17.126, "beta": 105.59}, "sites": [["Sr", "4i", 0.0071, 0, 0.3853], ["Sr", "4i", 0.1195, 0, 0.9234], ["Sr", "4i", 0.2327, 0, 0.2369], ["Au", "4i", 0.3015, 0, 0.6283], ["In", "4i", 0.3206, 0, 0.4613], ["In", "4i", 0.3991, 0, 0.9225], ["In", "4i", 0.4872, 0, 0.7712]], "relaxed_in": "r²SCAN", "starting_structure": "a calculated one from the Alexandria database"}, "values": {"sites": {"Sr1": {"Vzz_1e21_V_per_m2": 2.99, "asymmetry": 0.03, "isotope": "87Sr", "quadrupole_coupling_size_MHz": 22.1, "highest_NQR_line_MHz": 3.68}, "Sr2": {"Vzz_1e21_V_per_m2": 2.04, "asymmetry": 0.75, "isotope": "87Sr", "quadrupole_coupling_size_MHz": 15.1, "highest_NQR_line_MHz": 2.39}, "Sr3": {"Vzz_1e21_V_per_m2": -1.95, "asymmetry": 0.63, "isotope": "87Sr", "quadrupole_coupling_size_MHz": 14.4, "highest_NQR_line_MHz": 2.32}, "Au": {"Vzz_1e21_V_per_m2": -20.5, "asymmetry": 0.04, "Vzz_axis": "at 51° to its shortest bond (to In)", "isotope": "197Au", "quadrupole_coupling_size_MHz": 271, "highest_NQR_line_MHz": 135}, "In1": {"Vzz_1e21_V_per_m2": -10.2, "asymmetry": 0.22, "isotope": "115In", "quadrupole_coupling_size_MHz": 191, "highest_NQR_line_MHz": 31.7}, "In2": {"Vzz_1e21_V_per_m2": 12.6, "asymmetry": 0.5, "isotope": "115In", "quadrupole_coupling_size_MHz": 235, "highest_NQR_line_MHz": 38.3}, "In3": {"Vzz_1e21_V_per_m2": 13.1, "asymmetry": 0.26, "isotope": "115In", "quadrupole_coupling_size_MHz": 245, "highest_NQR_line_MHz": 40.6}}}, "ground_state": {"method": "r²SCAN", "program": "dft", "energy_above_hull_meV_per_atom": 54, "magnetic_order": "none"}, "notes_on_the_results": {"notes": ["By Löwdin's projections in the DFT code, Au's d orbitals hold 9.64 electrons, and dxy + dx²−y² − (dxz + dyz)/2 − dz² is +0.02, with z along the axis of Vzz. These counts move charge from anions to cations, so they compare only between sites with like neighbours, and to about 0.03 electron. A positive imbalance makes Vzz more positive, but uneven p orbitals, which aren't counted, often outweigh it.", "The gradient at Au is less sure than the known error says. Those of linear gold(I) were 11 to 38% too small, and those of square-planar gold(III) up to 1.9 mm/s off, most of all where the measured one is near zero.", "At Sr1, Sr2, Sr3, In1, In2 and In3, a coarser mesh of k-points may change the gradient by up to a quarter, or by 0.04 × 10²¹ V/m² where it is small."]}, "run_times": {"this_property": ["r²SCAN single point with electric field gradients (14 atoms, 432 k-points): 28 s on 16 vCPUs (Intel Xeon).", "r²SCAN single point with electric field gradients on a coarser k-mesh as a check (14 atoms, 216 k-points): 1.9 min on 4 vCPUs (Intel Xeon).", "r²SCAN single point (14 atoms, 225 k-points): 35 s on 16 vCPUs (Intel Xeon).", "Together these used 24 vCPU-minutes."]}}